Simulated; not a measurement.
{"formula": "EuWO4", "space_group": "I4_1/a", "property": "the electronic permittivity and Born charges in a chosen functional, on the same structure", "method": {"name": "the electrons' response, starting from the crystal as relaxed in r²SCAN", "program": "our DFT code", "settings": {"functional": "hse06"}, "run_in": "HSE06", "as_run": ["Our DFT code calculated the response to a field by perturbation theory in HSE06, on the structure from r²SCAN, in its magnetic order."], "by_quantity": ["birefringence: HSE06, on the structure from r²SCAN, of the electrons alone, at long wavelengths; in size", "electronic permittivity: HSE06, on the structure from r²SCAN", "refractive index: HSE06, on the structure from r²SCAN, of the electrons alone, at long wavelengths"], "in_general": "Perturbation theory in the chosen functional, with no U, gives the electrons' response to a uniform field, with local fields and exchange and correlation. The structure and magnetic order stay the ground state's, so a difference between functionals is the electrons' alone. Against about 20 crystals' measurements, the mean permittivity in PBEsol was typically 10% high, in r²SCAN 4% high and in HSE06 2% off, more at narrow gaps. Our DFT code, or in a repeat VASP, gives the permittivity and the Born charges, and our own scripts impose the crystal's symmetry and the charges' sum rule, and take square roots for the indices.", "caveats": ["In our test on EuS, HSE06's electronic permittivity was about two fifths above the measured one."]}, "notes": ["In our test on EuS, HSE06's electronic permittivity was about two fifths above the measured one."], "values": {"electronic_permittivity_in_HSE06": 4.19, "refractive_index_in_HSE06": 2.046, "birefringence_in_HSE06": 0.04}, "structure": {"origin_choice": 2, "cell": {"a": 5.38, "c": 11.737}, "sites": [["Eu", "4a", 0, 0.25, 0.125], ["W", "4b", 0, 0.25, 0.625], ["O", "16f", 0.147, 0.0119, 0.7085]], "relaxed_in": "r²SCAN", "starting_structure": "a calculated one from the Open Quantum Materials Database"}, "notes_on_the_results": {"notes": ["Our DFT code calculated the response to a field by perturbation theory in HSE06, on the structure from r²SCAN, in its magnetic order.", "Electronic permittivity ε∞, with the ions held: 4.24 in the plane of a and b and 4.08 along c, with a mean of 4.19. Well below the gap and above the vibrations, the mean gives a refractive index of 2.046, and the birefringence is 0.040, with the lower index for a field along c.", "Born charges in e, as means over directions: Eu +2.79, W +4.72, O −1.88 (principal values −3.35, −1.23 and −1.06)."]}, "run_times": {"this_calculation": ["Our DFT code, HSE06 single point (12 atoms, 4×4×4 k-mesh, spin-polarised): 1.8 min on 16 vCPUs (AMD EPYC).", "Our DFT code, HSE06 DFPT permittivity and Born charges with their ground state (12 atoms, 4×4×4 k-mesh, 4×4×4 k-mesh for the field's response in a reduced basis, 3×3×3 k-mesh for the exact exchange in that response, spin-polarised): 20 min on 32 vCPUs (AMD EPYC).", "Together these used 11 vCPU-hours."]}}